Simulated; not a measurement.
{"formula": "Sc3AuGa3", "space_group": "Imm2", "property": "relaxed structure and formation energy", "method": {"name": "r²SCAN", "program": "our DFT code", "known_error": "On alloys and other crystals with few anions or none in our tests, it missed measured formation enthalpies by 0.05 eV per atom and volumes by 1.5% on average. Its competing phases and elements may have used any of our builds. Put on one zero, their energies agreed within 0.13 meV per atom in nine of ten, but about one magnetic run in fifty ended in another state."}, "notes": ["A learned potential took the relaxation's first steps, and DFT finished it. No distortion of lower symmetry was looked for, except any that an order of spins or orbitals brings, so the crystal may be unstable against one.", "The values with spin–orbit coupling rest on a further run, with no atom moved and the spins started along c. All the others leave it out. In our tests on six compounds, our DFT code and VASP differed by 0.01 eV per atom on average in the coupling's effect on the formation energy.", "The hull is built from a list of measured and predicted phases of these elements, in the same method. Most of those were relaxed by a learned potential and then loosely by DFT, which in a few left the potential's cell as it was.", "In our tests the cohesive energies of 22 transition metals missed by 0.4 eV per atom on average, and a compound carries its elements' errors in proportion.", "The states at the Fermi level are averaged over about 0.1 eV.", "A label such as Sc1 counts that element's sites, in the structure's order.", "The formation energy is relative to hcp Sc (ferromagnetic in r²SCAN, unlike the real metal; the moments lower that metal by about 40 meV per Sc atom), fcc Au and α-Ga.", "Our list of phases has no other structure of this formula, so none was compared."], "caution": "Some of these results are doubtful; see the notes after them.", "values": {"formation_energy_eV_per_atom": -0.687, "energy_above_hull_meV_per_atom": 48, "cohesive_energy_eV_per_atom": 4.12, "band_gap_eV": 0.0, "states_at_fermi_level_per_eV_per_atom": 0.55, "unenhanced_sommerfeld_coefficient_mJ_per_K2_per_mol_of_atoms": 1.29, "density_g_per_cm3": 6.76, "volume_Å3_per_atom": 18.98, "magnetic_order": "ferromagnetic", "kind_of_order_is_decided_in_this_method": false, "net_moment_μB_per_formula_unit": 0.54, "formation_energy_with_spin_orbit_eV_per_atom": -0.7, "band_gap_with_spin_orbit_eV": 0.0, "states_at_fermi_level_with_spin_orbit_per_eV_per_atom": 0.54, "dimensions_of_bonding": 3, "is_polar": true, "nearest_neighbours_Å": {"Au–Ga": 2.51, "Ga–Ga": 2.56, "Sc–Ga": 2.85}, "neighbours": {"Sc1": "7 Ga (1 at 2.85, 4 at 2.87 and 2 at 2.89 Å) and 6 Sc (4 at 3.38 and 2 at 3.40 Å)", "Sc2": "5 Ga (4 at 2.85 and 1 at 2.92 Å), 2 Au at 2.89 Å and 6 Sc (4 at 3.38 and 2 at 3.40 Å)", "Sc3": "8 Ga (4 at 2.99, 2 at 3.17 and 2 at 3.25 Å), 4 Au at 3.00 Å and 2 Sc at 3.40 Å", "Au": "3 Ga (1 at 2.51 and 2 at 2.60 Å) and 6 Sc (2 at 2.89 and 4 at 3.00 Å)", "Ga1": "2 Ga at 2.56 Å (112° apart) and 7 Sc (4 at 2.87, 1 at 2.92 and 2 at 3.17 Å)", "Ga2": "2 Au at 2.60 Å and 7 Sc (5 at 2.85 and 2 at 3.25 Å)", "Ga3": "1 Au at 2.51 Å, 2 Ga at 2.56 Å and 6 Sc (2 at 2.89 and 4 at 2.99 Å)"}, "shortest_distances_of_other_pairs_Å": {"Au–Au": 3.4}, "lowest_mixture_of_other_formulas": [{"formula": "ScGa", "space_group": "Cmcm", "share_of_atoms": 0.571, "formation_energy_eV_per_atom": -0.683, "structure_is_from": "the Materials Project"}, {"formula": "ScAuGa", "space_group": "Imm2", "share_of_atoms": 0.429, "formation_energy_eV_per_atom": -0.805, "structure_is_by_analogy": true}], "energy_above_that_mixture_meV_per_atom": 48}, "structure": {"cell": {"a": 3.399, "b": 4.248, "c": 18.407}, "sites": [["Sc", "2a", 0, 0, 0], ["Sc", "2a", 0, 0, 0.3906], ["Sc", "2b", 0, 0.5, 0.1947], ["Au", "2b", 0, 0.5, 0.7635], ["Ga", "2a", 0, 0, 0.5492], ["Ga", "2a", 0, 0, 0.8451], ["Ga", "2b", 0, 0.5, 0.627]], "relaxed_in": "r²SCAN", "before_relaxation": {"source": "a calculated one from the Alexandria database", "space_group": "Imm2", "cell": {"a": 3.376, "b": 4.304, "c": 18.572}, "sites": [["Sc", "2a", 0, 0, 0], ["Sc", "2a", 0, 0, 0.3936], ["Sc", "2b", 0, 0.5, 0.1956], ["Au", "2b", 0, 0.5, 0.7652], ["Ga", "2a", 0, 0, 0.55], ["Ga", "2a", 0, 0, 0.8475], ["Ga", "2b", 0, 0.5, 0.628]]}}, "notes_on_the_results": {"notes": ["The magnetic order is undecided, since the lowest states are too close to rank with confidence. DFT often gives a metal weak moments that the real one lacks, so this one's may not be real."]}, "run_times": {"relaxation_and_ground_state": ["The learned potential PET-MAD, first guess at the structure, which DFT may not use (7 atoms): 12 s on 4 vCPUs (AMD EPYC).", "Our DFT code, r²SCAN single point, 11 runs (7 atoms): from 15 s (336 k-points, light settings) to 36 s (336 k-points, spin-polarised, light settings) on 4 vCPUs (AMD EPYC), summing to 5.1 min.", "Our DFT code, r²SCAN single point, 7 runs (spin-polarised): from 24 s (14 atoms, 168 k-points, light settings) to 42 s (14 atoms, 196 k-points, light settings) on 16 vCPUs (AMD EPYC), summing to 4.1 min.", "Our DFT code, r²SCAN relaxation, 2 runs (7 atoms, 336 k-points): 9 s (5 steps) and 31 s (spin-polarised, 6 steps) on 16 vCPUs (AMD EPYC).", "Our DFT code, r²SCAN single point with band energies (7 atoms, 640 k-points, bands at 282 k-points, spin-polarised): 42 s on 16 vCPUs (AMD EPYC).", "Our DFT code, r²SCAN single point with density of states (7 atoms, 200 k-points, 1,600-point k-mesh for the density of states, spin-polarised): 25 s on 16 vCPUs (AMD EPYC).", "Our DFT code, r²SCAN+SOC single point with density of states (7 atoms, 200 k-points, 1,600-point k-mesh for the density of states): 49 s on 16 vCPUs (AMD EPYC).", "Together these used 2.2 vCPU-hours."]}}